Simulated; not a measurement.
{"formula": "YGeF7", "space_group": "P2_1/c", "property": "electronic permittivity and Born charges", "method": {"name": "HSE06 perturbation theory, with the ions held, on the structure from r²SCAN", "program": "dft", "known_error": "In our tests of HSE06 on 19 crystals without moments, the electronic permittivity was typically 2% from the measured one, and at worst 35% too low."}, "notes": ["The indices and the reflectance, at normal incidence, hold well below the gap and above the vibrations, and the polarisability is by Clausius and Mossotti's relation. A single permittivity is a mean over directions, and the single index and the reflectance follow from the mean electronic permittivity. The principal indices are listed lowest first, and the birefringence is their spread.", "Tensors have x along a and y in the plane of a and b, and a Born tensor is that of the atom at its site's listed position, with a row for each direction of the field. An element's sites are numbered in the structure's order.", "The structure's stability wasn't tested in HSE06.", "The remaining notes are on the crystal's structure and ground state.", "The gap of a halide in r²SCAN is typically 25 to 35% too narrow, by our tests."], "caution": "The crystal's structure or ground state is in some doubt; see the notes after the results.", "values": {"electronic_permittivity": 2.13, "refractive_index": 1.46, "principal_refractive_indices": [1.458, 1.459, 1.465], "birefringence": 0.007, "reflectance_below_the_gap": 0.035, "electronic_polarisability_Å3_per_formula_unit": 7.66, "electronic_permittivity_tensor": [[2.15, 0, 0], [0, 2.13, 0], [0, 0, 2.13]], "born_charges_e": [{"site": "Y", "mean": 3.83, "tensor": [[3.93, 0.16, 0.05], [-0.06, 3.81, 0.06], [0, 0.02, 3.74]]}, {"site": "Ge", "mean": 3.88, "tensor": [[3.83, -0.07, -0.03], [0.07, 3.84, -0.12], [0.04, 0.13, 3.96]]}, {"site": "F1", "mean": -1.18, "tensor": [[-1.45, 0.57, -0.05], [0.63, -1.36, 0.06], [-0.02, 0.02, -0.74]]}, {"site": "F2", "mean": -1.01, "tensor": [[-1.1, -0.01, -0.4], [0.03, -0.67, 0.04], [-0.45, 0, -1.27]]}, {"site": "F3", "mean": -1.13, "tensor": [[-1.0, -0.43, 0.39], [-0.42, -1.25, 0.51], [0.38, 0.5, -1.15]]}, {"site": "F4", "mean": -1.1, "tensor": [[-0.96, 0.4, 0.34], [0.37, -1.27, -0.48], [0.31, -0.47, -1.05]]}, {"site": "F5", "mean": -1.08, "tensor": [[-0.72, -0.18, 0.14], [-0.19, -1.26, 0.53], [0.14, 0.54, -1.25]]}, {"site": "F6", "mean": -1.06, "tensor": [[-0.77, 0.17, 0.17], [0.2, -1.17, -0.52], [0.18, -0.5, -1.22]]}, {"site": "F7", "mean": -1.15, "tensor": [[-1.76, -0.03, -0.62], [0, -0.66, -0.01], [-0.59, 0, -1.01]]}]}, "structure": {"cell": {"a": 8.625, "b": 5.324, "c": 11.562, "beta": 118.06}, "sites": [["Y", "4e", 0.189, 0.2391, 0.2636], ["Ge", "4e", 0.2746, 0.7423, 0.0428], ["F", "4e", 0.0352, 0.606, 0.7258], ["F", "4e", 0.0394, 0.7383, 0.9526], ["F", "4e", 0.2612, 0.5531, 0.1678], ["F", "4e", 0.2724, 0.0182, 0.1315], ["F", "4e", 0.2827, 0.042, 0.4604], ["F", "4e", 0.2923, 0.5665, 0.4217], ["F", "4e", 0.4904, 0.2301, 0.3635]], "relaxed_in": "r²SCAN", "starting_structure": "a guess, made by putting other elements into another crystal's structure, and relaxing or resizing it with learned potentials"}, "ground_state": {"method": "r²SCAN", "program": "dft", "energy_above_hull_meV_per_atom": 0, "magnetic_order": "none"}, "notes_on_the_results": {"notes": ["The remaining notes are on the crystal's structure and ground state.", "Learned potentials relaxed some other structures of this formula and put them higher, and DFT didn't calculate them, so one may still be lower."]}, "run_times": {"this_property": ["HSE06 single point (36 atoms, 9 k-points): 29 s on 16 vCPUs (Intel Xeon).", "HSE06 DFPT permittivity and Born charges with their ground state (36 atoms, 9 k-points, further k-points of its own for the field's response): 3.1 min on 16 vCPUs (Intel Xeon).", "Together these used 58 vCPU-minutes."]}}